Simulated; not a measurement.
{"formula": "TaW3", "space_group": "Cm", "property": "electric field gradients and quadrupole couplings", "method": {"name": "r²SCAN", "program": "dft", "known_error": "In our tests on 74 crystals, 83 quadrupole couplings of various elements lay typically 10% from the measured ones, and within 25% four times in five, though small ones can be far off."}, "notes": ["The gradients are for atoms at rest. Vzz is the tensor's principal value of largest size. A coupling is the size of eQVzz/h, for the isotope's tabulated quadrupole moment Q (Stone, IAEA, INDC(NDS)-0833, 2021). A site's number counts its element's sites in the structure's order.", "Spin–orbit coupling is left out, which can move the gradients at and beside Ta and W. In our tests it moved some heavy elements' by next to nothing, and Bi's in Bi₂Se₃ by over half."], "caution": "Some of these results are doubtful; see the notes after them.", "values": {"sites": {"Ta1": {"Vzz_1e21_V_per_m2": -4.97, "asymmetry": 0.85, "Vzz_axis": "at 72° to its shortest bond (to W)", "isotope": "181Ta", "quadrupole_coupling_size_MHz": 381, "highest_NQR_line_MHz": 75.3}, "Ta2": {"Vzz_1e21_V_per_m2": -4.39, "asymmetry": 0.94, "Vzz_axis": "at 73° to its shortest bond (to W)", "isotope": "181Ta", "quadrupole_coupling_size_MHz": 337, "highest_NQR_line_MHz": 65.3}, "Ta3": {"Vzz_1e21_V_per_m2": 6.87, "asymmetry": 0.54, "Vzz_axis": "at 53° to its shortest bond (to W)", "isotope": "181Ta", "quadrupole_coupling_size_MHz": 527, "highest_NQR_line_MHz": 109}, "Ta4": {"Vzz_1e21_V_per_m2": 3.75, "asymmetry": 0.2, "Vzz_axis": "along its bonds to Ta and W", "isotope": "181Ta", "quadrupole_coupling_size_MHz": 287, "highest_NQR_line_MHz": 61.3}, "W1": {"Vzz_1e21_V_per_m2": 6.51, "asymmetry": 0.87}, "W2": {"Vzz_1e21_V_per_m2": -4.76, "asymmetry": 0.44}, "W3": {"Vzz_1e21_V_per_m2": 4.1, "asymmetry": 0.41}, "W4": {"Vzz_1e21_V_per_m2": null}, "W5": {"Vzz_1e21_V_per_m2": 4.28, "asymmetry": 0.41}, "W6": {"Vzz_1e21_V_per_m2": -6.24, "asymmetry": 0.53}, "W7": {"Vzz_1e21_V_per_m2": 5.31, "asymmetry": 0.33}, "W8": {"Vzz_1e21_V_per_m2": -5.51, "asymmetry": 0.48}}}, "structure": {"cell": {"a": 9.051, "b": 9.035, "c": 6.387, "beta": 90.05}, "sites": [["Ta", "2a", 0, 0, 0], ["Ta", "2a", 0.0003, 0, 0.4971], ["Ta", "2a", 0.2534, 0, 0.7499], ["Ta", "2a", 0.5036, 0, 0.4967], ["W", "2a", 0.253, 0, 0.2473], ["W", "2a", 0.5033, 0, 0.9995], ["W", "2a", 0.7503, 0, 0.247], ["W", "2a", 0.7504, 0, 0.7495], ["W", "4b", 0.0017, 0.2513, 0.247], ["W", "4b", 0.0018, 0.2511, 0.7494], ["W", "4b", 0.2519, 0.2509, 0.4973], ["W", "4b", 0.2518, 0.251, 0.9996]], "relaxed_in": "r²SCAN", "starting_structure": "a calculated one from the Alexandria database"}, "ground_state": {"method": "r²SCAN", "program": "dft", "energy_above_hull_meV_per_atom": 14, "magnetic_order": "none"}, "notes_on_the_results": {"notes": ["In 10²¹ V/m², Vzz comes out as +3.73 (asymmetry 0.78) at W4. That isn't given as a value, since it changes much with the k-points.", "At Ta1, a coarser mesh of k-points changes the gradient by 8%.", "At Ta2, a coarser mesh of k-points changes the gradient by 21%.", "At Ta3, a coarser mesh of k-points changes the gradient by 10%.", "At Ta4, a coarser mesh of k-points changes the gradient by 10%.", "By Löwdin's projections, Ta1's d orbitals hold 4.13 electrons, and dxy + dx²−y² − (dxz + dyz)/2 − dz² is 0.00, with z along the axis of Vzz; Ta2's d orbitals hold 4.12 electrons, and dxy + dx²−y² − (dxz + dyz)/2 − dz² is +0.01, with z along the axis of Vzz; Ta3's d orbitals hold 4.15 electrons, and dxy + dx²−y² − (dxz + dyz)/2 − dz² is −0.04, with z along the axis of Vzz. These counts move charge from anions to cations, so they compare only between sites with like neighbours, and to about 0.03 electron. A positive imbalance makes Vzz more positive, but uneven p orbitals, which aren't counted, often outweigh it.", "At W1, W2, W3, W5, W6, W7 and W8, a coarser mesh of k-points may change the gradient by up to a quarter, or by 0.04 × 10²¹ V/m² where it is small.", "We haven't compared a gradient at W1, W2, W3, W5, W6, W7 and W8 with measurement, so the known error doesn't cover it.", "Where the asymmetry is near 1, Vzz's sign and axis say little.", "The remaining notes are on the crystal's structure and ground state.", "Another structure of this formula, one from OQMD in space group Immm, lies 9 meV per atom below the crystal."]}, "run_times": {"this_property": ["r²SCAN single point with electric field gradients, 2 runs (16 atoms): 28 s (320 k-points) and 41 s (700 k-points) on 16 vCPUs (AMD EPYC).", "r²SCAN single point (16 atoms, 320 k-points): 36 s on 16 vCPUs (AMD EPYC).", "Together these used 28 vCPU-minutes."]}}